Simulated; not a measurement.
{"formula": "Na3Mn2Cl8", "space_group": "C2/m", "property": "Bader charges", "method": {"name": "r²SCAN+U+rVV10 (U = 1.7 eV on Mn), with Bader's analysis of the density", "program": "our DFT code", "known_error": "In our tests on over 100 crystals, our DFT code's and VASP's mean charges of an element differed by 0.01 e in the median, and by about 0.3 e at most, in perchlorates, where our DFT code's match a calculation with all the electrons."}, "notes": ["Sites are numbered by element in the order of the structure's list, and are given only where an element's atoms differ by 0.05 e or more.", "A Bader charge is not an oxidation state: in a salt it's usually smaller, and in an alloy it also counts how the atoms share the space.", "Our own script averages the atoms' charges, and gives any maximum of the density on a bond between two like atoms of a non-metal or metalloid to those atoms.", "Electrons between the atoms, as in an electride, count as an atom's unless the density has a maximum there.", "The remaining notes are on the crystal's structure and ground state.", "r²SCAN+U+rVV10 can choose the wrong magnetic order, or give one to a crystal that really has none."], "caution": "The crystal's structure or ground state is in some doubt; see the notes after the results.", "structure": {"cell": {"a": 13.132, "b": 7.536, "c": 6.343, "beta": 107.05}, "sites": [["Na", "2a", 0, 0, 0], ["Na", "4h", 0, 0.2592, 0.5], ["Mn", "4i", 0.2506, 0, 0.502], ["Cl", "4i", 0.1332, 0, 0.7271], ["Cl", "4i", 0.3607, 0, 0.2712], ["Cl", "8j", 0.1413, 0.2467, 0.263]], "relaxed_in": "r²SCAN+U+rVV10 (U = 1.7 eV on Mn)", "starting_structure": "a calculated one from the Alexandria database"}, "values": {"mean_charges_e": {"Na": 0.87, "Mn": 1.54, "Cl": -0.71}, "charges_of_unlike_sites_e": {"Cl1": -0.73, "Cl2": -0.66, "Cl3": -0.73}, "mean_basin_volumes_Å3": {"Na": 8.8, "Mn": 10.6, "Cl": 31.2}}, "ground_state": {"method": "r²SCAN+U+rVV10", "program": "our DFT code", "energy_above_hull_meV_per_atom": 56, "magnetic_order": "ferromagnetic"}, "notes_on_the_results": {"notes": ["The remaining notes are on the crystal's structure and ground state.", "The crystal's relaxation moved far from the starting structure.", "The crystal comes out as a metal with its U, which suits insulators: a U favours moments, and an order of charges or orbitals that would open a gap can be missed."]}, "run_times": {"this_property": ["Our DFT code, r²SCAN+U+rVV10 single point with Bader charges (13 atoms, 320 k-points, spin-polarised): 2.3 min on 16 vCPUs (Intel Xeon)."]}}